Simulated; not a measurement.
{"formula": "KAsO3", "space_group": "P2_12_12_1", "property": "surface energy and band edges", "of": {"face": "(0 1 1)", "termination": "KO, with KO at 0.70 Å and O at 1.00 Å beneath it as cut"}, "method": {"name": "r²SCAN on a slab, with HSE06 for the band edges that are marked so", "program": "dft", "known_error": "In our tests on ten faces, ionisation energies were on average 0.4 eV off in HSE06 and 0.8 in r²SCAN, and up to 1.1 and 1.7 too low (MgO), and seven faces' affinities 0.3 and 0.4 eV off on average, and up to 0.9 and 1.2; the surface energy is untested."}, "notes": ["The band edges are the crystal's own, and leave out the face's states in the gap.", "The cut breaks 21.4 K–O (2.72 to 3.43 Å) bonds per nm², for the two new faces together.", "The slab is bare and stoichiometric. A learned potential (PET-OMat) chose its cut and starting positions, from which r²SCAN relaxed it, with its middle held. A reconstruction may have been missed.", "The remaining notes are on the crystal's structure and ground state.", "A real form can lie above another if it is made at high pressure or temperature. DFT can also misrank two forms, as r²SCAN puts rutile above anatase, and hcp Co above bcc.", "The gap in r²SCAN is typically 20 to 30% too narrow, by our tests."], "values": {"surface_energy_J_per_m2": 0.29, "ionisation_energy_eV": 6.46, "electron_affinity_eV": 2.29, "ionisation_energy_hse06_eV": 7.36, "electron_affinity_hse06_eV": 1.96, "gap_at_face_eV": 4.07, "filled_surface_states_above_valence_top_eV": 0.11, "tensile_surface_stress_averaged_over_directions_N_per_m": -0.1, "outer_atoms_move_out_from_slab_middle_A": {"O": -0.01, "K": -0.21}}, "structure": {"cell": {"a": 4.601, "b": 5.917, "c": 12.908}, "sites": [["K", "4a", 0.2109, 0.1836, 0.141], ["As", "4a", 0.1623, 0.809, 0.922], ["O", "4a", 0.2117, 0.2794, 0.5459], ["O", "4a", 0.2218, 0.0802, 0.9081], ["O", "4a", 0.2314, 0.6216, 0.832]], "relaxed_in": "r²SCAN", "starting_structure": "a calculated one from the Materials Project", "slab": {"atoms": 60, "thickness_A": 16.1, "surface_cell": {"a": 4.6, "b": 14.2, "gamma": 90.0}}}, "ground_state": {"method": "r²SCAN", "program": "dft", "energy_above_hull_meV_per_atom": 10, "magnetic_order": "none"}, "notes_on_the_results": {"notes": ["The remaining notes are on the crystal's structure and ground state.", "The crystal lies 10 meV per atom above another structure of this formula, a measured one (COD 4511758) in space group Pbcn."]}, "run_times": {"this_property": ["The learned potential PET-OMat, first guess at the structure, which DFT may not use (20 atoms): 10 s on 4 vCPUs (AMD EPYC).", "The learned potential PET-OMat, screening and relaxations of candidate slabs, 3 runs (at most 128 atoms): from 2.8 min (1 face) to 14 min (13 faces) on 16 vCPUs (AMD EPYC), summing to 20 min.", "r²SCAN relaxation in a fixed cell (20 atoms, 12 k-points, cell with vacuum, 8 steps): 2.9 min on 4 vCPUs (AMD EPYC 7R43).", "r²SCAN relaxation in a fixed cell, 5 runs (cell with vacuum): from 20 s (40 atoms, 12 k-points, 5 steps) to 2.1 min (60 atoms, 8 k-points, 6 steps) on 16 vCPUs, summing to 4.8 min.", "r²SCAN single point, 7 runs: from 6 s (20 atoms, 40 k-points) to 34 s (60 atoms, 10 k-points, cell with vacuum) on 16 vCPUs (AMD EPYC), summing to 2.2 min.", "r²SCAN single point, 5 runs: from 8 s (20 atoms, 9 k-points, cell with vacuum) to 61 s (40 atoms, 3 k-points, cell with vacuum) on 4 vCPUs, summing to 1.9 min.", "r²SCAN single point with band energies, 3 runs (cell with vacuum): from 43 s (60 atoms, 10 k-points, bands at 18 k-points) to 77 s (40 atoms, 20 k-points, bands at 28 k-points) on 16 vCPUs, summing to 2.8 min.", "r²SCAN single point with band energies, 2 runs (20 atoms, bands at 1 k-point): 10 s (18 k-points) and 12 s (30 k-points) on 4 vCPUs (AMD EPYC).", "HSE06 single point with band energies (20 atoms, 18 k-points, bands at 1 k-point): 14 s on 16 vCPUs (AMD EPYC).", "HSE06 single point, 3 runs (cell with vacuum): from 32 s (20 atoms, 9 k-points) to 45 s (40 atoms, 3 k-points) on 16 vCPUs, summing to 1.9 min.", "Together these used 8.8 vCPU-hours.", "These runs were for 3 cuts of its faces together."]}}